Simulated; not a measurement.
{"material": "amorphous Cu₆₆Ni₁₉P₁₅", "nominal_atomic_percent": {"Cu": 66.0, "Ni": 19.0, "P": 15.0}, "how_its_cells_were_made": "The learned potential PET-MAD-S 1.6 cooled 6 melts of about 100 atoms (starting temperature 1400 to 1600 K) at 15 to 51 K/ps, with its pressure corrected to DFT's, to 45% of their starting temperature, and then to 300 K in a few ps. VASP, in r²SCAN at one k-point, without spin, then relaxed each glass's atoms and volume at 0 K. So fast a quench leaves more disorder than a real glass has, and the composition may really crystallise or unmix.", "cell": "Number 5 of 6. One cell's values scatter about the glass's.", "atoms_in_the_cell": {"Cu": 65, "Ni": 19, "P": 15}, "structure": {"method": "A learned potential's quench, relaxed in r²SCAN by VASP.", "cubic_cell_side_angstrom": 10.508, "positions_angstrom": {"Cu": [[6.72, 1.13, 9.92], [9.44, 6.02, 5.18], [4.69, 1.64, 8.33], [2.34, 4.33, 5.69], [1.44, 9.25, 2.84], [4.36, 5.83, 9.15], [9.29, 10.24, 4.06], [0.3, 8.36, 4.95], [5.89, 2.09, 6.16], [0.51, 3.75, 9.42], [9.12, 5.39, 0.89], [4.71, 2.04, 0.38], [10.22, 8.65, 9.2], [5.01, 6.07, 2.96], [0.05, 4.79, 7.06], [4.71, 0.83, 4.17], [6.83, 5.54, 4.7], [6.74, 3.04, 4.1], [10.07, 7.16, 2.7], [1.93, 2.8, 7.72], [8.18, 1.21, 5.85], [1.43, 6.68, 6.35], [3.36, 6.39, 4.75], [2.35, 9.33, 9.33], [3.31, 3.51, 9.55], [0.7, 1.1, 3.49], [4.59, 10.28, 9.88], [0.25, 3.25, 2.36], [7.56, 6.64, 2.51], [4.74, 2.77, 2.62], [2.93, 4.65, 2.93], [3.58, 2.05, 5.99], [0.03, 3.65, 4.86], [8.66, 4.45, 8.69], [3.09, 0.6, 2.16], [6.59, 5.97, 0.28], [9.56, 1.14, 1.7], [8.45, 8.01, 4.37], [1.08, 9.0, 7.19], [8.82, 4.62, 3.33], [2.67, 2.44, 3.78], [6.64, 4.4, 2.17], [8.94, 2.2, 3.75], [8.84, 9.38, 6.57], [4.64, 4.13, 4.72], [2.59, 1.17, 9.9], [0.98, 10.22, 0.62], [2.52, 7.0, 2.41], [1.06, 5.8, 4.09], [4.49, 10.32, 6.42], [4.29, 3.88, 7.38], [0.08, 0.34, 6.04], [4.46, 4.59, 0.93], [0.99, 7.71, 0.61], [5.0, 5.96, 6.54], [2.48, 2.9, 1.28], [2.27, 5.18, 8.1], [7.29, 7.43, 6.35], [8.36, 3.82, 5.88], [9.92, 2.45, 7.34], [2.43, 0.47, 7.52], [2.21, 5.5, 0.1], [5.89, 3.83, 9.41], [9.61, 7.2, 7.26], [3.93, 8.99, 3.43]], "Ni": [[3.31, 8.92, 1.04], [2.36, 10.5, 4.93], [8.55, 7.89, 0.63], [7.45, 2.44, 7.95], [0.06, 6.09, 9.28], [3.59, 7.86, 7.58], [5.66, 8.1, 1.65], [5.01, 8.1, 5.52], [9.08, 2.19, 9.91], [6.77, 9.81, 5.03], [7.61, 9.43, 2.42], [5.5, 0.13, 1.75], [7.19, 2.02, 1.69], [5.38, 8.01, 9.68], [6.67, 6.19, 8.31], [6.62, 0.09, 7.51], [7.67, 8.65, 8.7], [0.24, 0.56, 8.78], [8.78, 10.22, 10.43]], "P": [[7.67, 3.6, 0.28], [1.37, 2.03, 5.62], [5.71, 8.59, 7.59], [8.49, 6.71, 9.34], [0.77, 5.38, 1.82], [9.79, 9.28, 1.91], [6.21, 8.07, 3.75], [4.15, 6.92, 0.69], [8.59, 0.51, 8.34], [1.72, 7.3, 8.7], [6.86, 0.8, 3.46], [6.56, 4.34, 7.12], [6.73, 9.44, 0.28], [2.79, 8.5, 5.53], [0.61, 1.95, 0.23]]}}, "density": {"method": "The volume that VASP's r²SCAN gave after the learned potential's quench.", "known_error": "Against 31 measured amorphous metals it was 3% high on average, and its root-mean-square error in a change was 9%.", "g_per_cm3": 8.17}, "resistivity": {"method": "Calculated by the Kubo–Greenwood formula, in r²SCAN without spin, by our plane-wave PAW DFT code, at 500 eV on a shifted 3×3×3 mesh. The formula's delta function is broadened to a half-width of 0.1 eV at 1/e of its height. The conductivity is averaged over the axes. The structure is VASP's relaxed one, with no thermal motion, so the temperature enters only by the Fermi function. Spin–orbit coupling, localisation beyond the cell, and a real sample's impurities, voids and surfaces are left out.", "known_error": "It narrowly missed our bar on 93 measured amorphous metals with under 40% of Mn, Fe and Co. It was about 10% low on average, and the root-mean-square error of the logarithm was 26% (32% among films), against 53% for one constant. By a split made afterwards, the 71 that are based on transition metals give 21% against 28%, with 83% of clearly different pairs in the right order, where our bar is 85%. All ten that measure over 300 µΩ cm came out at 0.4 to 0.7 of that. Only one of the 93 held nitrogen, and none was a boride or phosphide of an early transition metal.", "at_300_k_microohm_cm": 135.0, "at_other_broadenings_microohm_cm": {"0.05 eV": 161.0, "0.2 eV": 130.0, "0.4 eV": 129.0}, "notes_on_the_results": {"cautions": ["Among the checked alloys that were calculated at 100 to 200 µΩ cm, one constant did as well as this method (22%), so a small difference from another such alloy may not be real."]}}, "density_of_states": {"method": "Our sums over the same levels, in r²SCAN without spin, by our plane-wave PAW DFT code, each broadened by exp(−x²/s²) with s = 0.15 eV, and counting both spins.", "known_error": "It wasn't checked against measurements. A measured Sommerfeld coefficient is larger than the bare one, by the electrons' coupling to vibrations and spins.", "at_the_fermi_level_per_ev_and_atom": 0.36}, "run_times": ["r²SCAN ground state and Kubo–Greenwood sums in our DFT code (99 atoms): 187 s on 16 vCPUs (AMD EPYC)."]}